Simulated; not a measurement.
{"formula": "Na6Si3OS8", "space_group": "P2_1/c", "property": "relaxed structure and ground state", "method": {"name": "rev-vdW-DF2", "program": "VASP 6.6.1", "in_general": "The crystal is relaxed with density functional theory in VASP, a plane-wave PAW code, using rev-vdW-DF2, a nonlocal van der Waals functional, with spin. DFT starts from a learned potential's guess (PET-MAD or PET-OMat) where that lies near the starting structure, and from the starting structure too where the guess goes far. A few collinear magnetic orders are tried wherever a moment survives, and the relaxation keeps the starting symmetry unless such an order lowers it. All this is at 0 K, for perfectly ordered crystals, without zero-point energy, spin–orbit coupling or a Hubbard U. VASP gives the energies, forces and stresses, and our own optimiser moves the atoms and the cell, with the stress corrected for the finite cutoff."}, "structure": {"cell": {"a": 6.786, "b": 14.337, "c": 17.432, "beta": 112.41}, "sites": [["Na", "4e", 0.0097, 0.0751, 0.0891], ["Na", "4e", 0.07, 0.6504, 0.8601], ["Na", "4e", 0.1036, 0.1877, 0.3272], ["Na", "4e", 0.2747, 0.0622, 0.5284], ["Na", "4e", 0.3458, 0.5037, 0.2917], ["Na", "4e", 0.4573, 0.171, 0.9869], ["Si", "4e", 0.1941, 0.6439, 0.651], ["Si", "4e", 0.3054, 0.6435, 0.1237], ["Si", "4e", 0.4845, 0.2331, 0.1748], ["O", "4e", 0.1869, 0.7431, 0.1288], ["S", "4e", 0.085, 0.5387, 0.1224], ["S", "4e", 0.1015, 0.1143, 0.8421], ["S", "4e", 0.2025, 0.2468, 0.07], ["S", "4e", 0.2453, 0.6774, 0.3408], ["S", "4e", 0.2897, 0.5591, 0.5733], ["S", "4e", 0.4067, 0.141, 0.2602], ["S", "4e", 0.4184, 0.6367, 0.0281], ["S", "4e", 0.4427, 0.6265, 0.7761]], "relaxed_in": "rev-vdW-DF2", "starting_structure": "a measured one from the Crystallography Open Database", "before_relaxation": {"space_group": "P2_1/c", "cell": {"a": 6.801, "b": 14.341, "c": 17.514, "beta": 112.29}, "sites": [["Na", "4e", 0.0116, 0.0765, 0.0881], ["Na", "4e", 0.0699, 0.6512, 0.8616], ["Na", "4e", 0.1075, 0.186, 0.327], ["Na", "4e", 0.2742, 0.0625, 0.5278], ["Na", "4e", 0.3455, 0.5009, 0.2918], ["Na", "4e", 0.4573, 0.1704, 0.9873], ["Si", "4e", 0.1939, 0.6462, 0.6509], ["Si", "4e", 0.3045, 0.6436, 0.1243], ["Si", "4e", 0.4916, 0.2331, 0.1772], ["O", "4e", 0.186, 0.7423, 0.1277], ["S", "4e", 0.0889, 0.539, 0.1229], ["S", "4e", 0.0972, 0.1156, 0.8424], ["S", "4e", 0.2138, 0.2475, 0.0738], ["S", "4e", 0.2456, 0.6774, 0.3407], ["S", "4e", 0.2883, 0.5613, 0.5746], ["S", "4e", 0.4139, 0.1415, 0.2609], ["S", "4e", 0.4199, 0.6358, 0.0308], ["S", "4e", 0.4365, 0.6293, 0.7738]]}}, "values": {"volume_Å3_per_atom": 21.77, "density_g_per_cm3": 2.1, "formation_energy_eV_per_atom": -1.247, "band_gap_eV": 3.35, "least_direct_gap_eV": 3.43, "magnetic_order": "none"}, "measured": ["The calculation began from the structure of COD 7044187 (Wu et al., Dalton Trans., 2017, doi:10.1039/C7DT03125D)."], "notes_on_the_results": {"notes": ["Relaxed Na₆Si₃OS₈: space group P2_1/c, 72 atoms in the primitive cell, 21.77 Å³ per atom, 2.10 g/cm³", "Neighbours: Na1 has 6 S at 2.79 to 3.31 Å [NaS₆ octahedron, uneven bonds, angles 67 to 103°]. Na2 has 6 S at 2.82 to 3.39 Å [1 more S at 3.95 Å]. Na3 has 1 O at 2.50 Å, 5 S at 2.80 to 3.34 Å and 2 Si at 3.26 Å. Na4 has 6 S at 2.83 to 3.34 Å and 1 Si at 3.35 Å [NaS₆ octahedron, uneven bonds, angles 65 to 102°]. Na5 has 6 S at 2.74 to 2.95 Å [NaS₆ octahedron, angles 74 to 105°]. Na6 has 5 S at 2.83 to 2.92 Å [distorted NaS₅ square pyramid]. Si1 and Si2 have 1 O at 1.66 Å and 3 S at 2.09 to 2.21 Å [SiOS₃ tetrahedron, angles 104 to 117°]. Si3 has 4 S at 2.09 to 2.20 Å [SiS₄ tetrahedron, angles 105 to 118°]. O has 2 Si at 1.66 Å (152° apart) and 1 Na at 2.50 Å. S1, S2 and S4 have 1 Si at 2.10 to 2.11 Å and 5 Na at 2.74 to 3.30 Å. S3 and S5 have 1 Si at 2.09 to 2.10 Å and 4 Na at 2.79 to 2.97 Å. S6 has 2 Si at 2.20 and 2.21 Å (105° apart) and 3 Na (1 at 2.81, 1 at 2.95 and 1 at 3.31 Å). S7 has 1 Si at 2.09 Å and 5 Na at 2.83 to 3.34 Å. S8 has 2 Si at 2.17 and 2.21 Å (105° apart) and 3 Na (1 at 2.87, 1 at 3.34 and 1 at 3.39 Å). The shortest Si–Si distance is 3.22 Å and Na–Na 3.54 Å.", "Formation energy: −1.247 eV per atom, from bcc Na (space group Im-3m), Si (space group Fd-3m), O₂ molecules and orthorhombic S₈ (space group Fddd).", "Magnetism: no moments survive from a start with parallel spins.", "Band gap (rev-vdW-DF2): 3.35 eV, indirect, from the zone-boundary point k = (0.5, 0, 0) to Γ. The least direct gap is 3.43 eV, at Γ. Here k is in the reciprocal axes of the conventional cell."]}, "run_times": {"this_calculation": ["The learned potential PET-MAD, first guess at the structure, which DFT may not use (72 atoms): 26 s on 4 vCPUs (AMD EPYC).", "VASP, rev-vdW-DF2 single point, 2 runs (72 atoms): 6.8 min (4 k-points, spin-polarised, light settings) and 12 min (16 k-points) on 32 vCPUs.", "The learned potential PET-OMat, finite-difference Hessian to precondition DFT's relaxation (72 atoms): 30 s on 4 vCPUs (AMD EPYC).", "VASP, rev-vdW-DF2 relaxation (72 atoms, 4 k-points, 3 steps): 14 min on 32 vCPUs (Intel Xeon).", "VASP, rev-vdW-DF2 single point with band energies (72 atoms, 8 k-points, bands at 67 k-points): 44 min on 32 vCPUs (Intel Xeon).", "Together these used 41 vCPU-hours."]}}